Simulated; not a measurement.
{"formula": "ScPSe", "space_group": "P4/nmm", "property": "orbital make-up of the electronic states", "method": {"name": "r²SCAN, with Löwdin's projections of the states", "program": "our DFT code", "known_error": "In our tests on 61 crystals, our DFT code and VASP agreed within 0.05 eV on a centre and 1 point on a share nine times in ten, but another choice of orbitals often changes a share by 10 to 60% of itself, and typically moves a centre by 0.1 eV, or by 0.3 for an early metal's d and 0.7 for a metal's p."}, "notes": ["Our DFT code projects the states on free atoms' orbitals, made orthogonal by Löwdin's method, and our own script averages over energy, so counts and shares are approximate.", "A shell's centre is the mean energy of the middle 80% of its filled states, over all its element's atoms, and its marks are the means around their 10% and 90% points. Its count includes its share of the bonds, so a formally empty shell has one too.", "Energies are from the Fermi level, and states are counted down to −17 eV. A shell may have gaps between its marks, so its centre is a mean and needn't be a level. Weight in a distant band can pull a mark far out, and the centre too.", "Densities of states are of both spins, and are converged to about 5%, except beside narrow peaks and in dips. Those at the Fermi level are averaged over about 0.1 eV, so beside a steep edge they take in its tail.", "The rest of the states lies in shells that aren't named, such as most elements' outer s, or in no orbital, as between the atoms. Most metals' empty p shells aren't projected on, so their neighbours' counts and shares take in part of that weight.", "The d shell of Sc is wide enough to take in part of the neighbours' states, so its weight in the filled states and at the Fermi level can be too high.", "These states are calculated without spin–orbit coupling, which would split Se 4p."], "values": {"filled_shells": {"Sc 3d": {"electrons_per_atom": 1.8, "centre_eV": null, "lower_mark_eV": null, "upper_mark_eV": -0.8}, "P 3p": {"electrons_per_atom": 3.5, "centre_eV": null, "lower_mark_eV": null, "upper_mark_eV": -1.0}, "Se 4p": {"electrons_per_atom": 4.7, "centre_eV": -2.69, "lower_mark_eV": -4.8, "upper_mark_eV": -0.8}}, "states_at_the_fermi_level_per_eV_per_atom": 0.29, "mean_states_per_eV_per_atom_in_ranges_from_the_fermi_level": {"−1.5 to 0 eV": 0.51, "−0.3 to 0 eV": 0.33, "0 to 0.3 eV": 0.1, "0 to 1.5 eV": 0.13}, "shares_at_the_fermi_level_percent": {"Se 4p": 51, "P 3p": 25, "Sc 3d": 15, "the rest": 9}, "states_at_the_fermi_level_per_eV_per_atom_of_its_element": {"Sc 3d": 0.13, "P 3p": 0.22, "Se 4p": 0.45}}, "structure": {"origin_choice": 2, "cell": {"a": 3.599, "c": 8.457}, "sites": [["Sc", "2c", 0.25, 0.25, 0.2593], ["P", "2a", 0.75, 0.25, 0], ["Se", "2c", 0.25, 0.25, 0.6297]], "relaxed_in": "r²SCAN", "starting_structure": "a calculated one from the Alexandria database"}, "ground_state": {"method": "r²SCAN", "program": "our DFT code", "energy_above_hull_meV_per_atom": 83, "magnetic_order": "none"}, "notes_on_the_results": {"notes": ["Part of Sc 3d lies far down, among the s bands, which pull its lower mark down to −8.9 eV, and can pull its centre too, which comes out at −2.62 eV, so neither is given as a value.", "Part of P 3p lies far down, among the s bands, which pull its lower mark down to −8.8 eV, and can pull its centre too, which comes out at −3.70 eV, so neither is given as a value.", "Within 1.5 eV of the Fermi level the density of states, per eV and atom and averaged over about 0.1 eV, is highest (0.77) at −1.45 eV. Within 1.5 eV of the Fermi level it is lowest (0.10) at +0.15 eV."]}, "run_times": {"this_property": ["Our DFT code, r²SCAN single point with density of states (6 atoms, 500 k-points, 2,592-point k-mesh for the density of states): 51 s on 4 vCPUs (Intel Xeon)."]}}